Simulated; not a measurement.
{"formula": "Zr5Pb3", "space_group": "P6_3/mcm", "property": "relaxed structure and ground state", "method": {"name": "B3LYP", "program": "dft", "in_general": "The crystal is relaxed with density functional theory in a plane-wave PAW code, using B3LYP, a hybrid functional that was fitted to molecules, with a fifth of exact exchange, with spin. DFT starts from a learned potential's guess (PET-MAD or PET-OMat) where that lies near the starting structure, and from the starting structure too where the guess goes far. A few collinear magnetic orders are tried wherever a moment survives, and the relaxation keeps the starting symmetry unless such an order lowers it. All this is at 0 K, for perfectly ordered crystals, without zero-point energy, spin–orbit coupling, a Hubbard U or long-range dispersion forces. Here r²SCAN relaxes each crystal first and searches its magnetic orders. B3LYP then relaxes it again on a coarser k-mesh, and its energy is corrected to the usual mesh by the change that r²SCAN shows between the two. In HSE06, where we tested it, that leaves an error of about 2 meV per atom in an insulator, and up to 20 in a metal. Where both functionals give a crystal no moments and a gap of over 0.15 eV, and r²SCAN shows that the coarser mesh displaces its structure, that is corrected in the same way."}, "notes": ["B3LYP began from r²SCAN's result, and ran on a coarser k-mesh. Its energy is corrected to the usual mesh by the change that r²SCAN shows between the two, which in a metal leaves it uncertain by 5 to 20 meV per atom."], "values": {"volume_Å3_per_atom": 24.21, "density_g_per_cm3": 9.24, "formation_energy_eV_per_atom": -0.294, "band_gap_eV": 0.0, "magnetic_order": "none"}, "structure": {"cell": {"a": 8.696, "c": 5.914}, "sites": [["Zr", "4d", "1/3", "2/3", 0], ["Zr", "6g", 0.2503, 0, 0.25], ["Pb", "6g", 0.6119, 0, 0.25]], "relaxed_in": "B3LYP", "starting_structure": "a measured one from the Crystallography Open Database", "before_relaxation": {"space_group": "P6_3/mcm", "cell": {"a": 8.529, "c": 5.852}, "sites": [["Zr", "4d", "1/3", "2/3", 0], ["Zr", "6g", 0.25, 0, 0.25], ["Pb", "6g", 0.61, 0, 0.25]]}}, "measured": ["Measured at an unlisted temperature: a = 8.529 Å and c = 5.852 Å (Monatshefte für Chemie 84, 169, 1953; COD 1522609). The relaxed volume is 5.1% larger. In the measured cell, the relaxed fractional coordinates put every atom within 0.02 Å of its measured place."], "notes_on_the_results": {"notes": ["Relaxed Zr₅Pb₃: space group P6_3/mcm, 16 atoms in the primitive cell, 24.21 Å³ per atom, 9.24 g/cm³", "Neighbours: Zr1 has 8 Zr (2 at 2.96 and 6 at 3.63 Å) and 6 Pb at 3.07 Å. Zr2 has 5 Pb (2 at 2.96, 1 at 3.14 and 2 at 3.19 Å) and 10 Zr (4 at 3.63, 4 at 3.67 and 2 at 3.77 Å). Pb has 9 Zr at 2.96 to 3.19 Å and 2 Pb at 3.54 Å.", "Formation energy: −0.294 eV per atom, from hcp Zr (space group P6_3/mmc) and fcc Pb (space group Fm-3m).", "Magnetism: no moments. No lower state with moments came from a search in r²SCAN.", "r²SCAN had relaxed the crystal to 23.61 Å³ per atom.", "Band gap (B3LYP): none, so it is a metal."]}, "run_times": {"this_calculation": ["r²SCAN single point, 11 runs (16 atoms): from 7 s (45 k-points) to 67 s (96 k-points, spin-polarised, light settings) on 4 vCPUs (Intel Xeon), summing to 5.4 min.", "r²SCAN single point, 3 runs (16 atoms, 96 k-points, spin-polarised, light settings): 17 to 58 s each on 16 vCPUs, summing to 1.7 min.", "r²SCAN relaxation (16 atoms, 175 k-points, 5 steps): 11 s on 16 vCPUs (AMD EPYC).", "B3LYP relaxation (16 atoms, 45 k-points, 5 steps): 6.7 min on 16 vCPUs (AMD EPYC).", "Together these used 2.6 vCPU-hours."]}}